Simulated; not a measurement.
{"formula": "ScRu6P4", "space_group": "P-6m2", "property": "phonon-limited electrical resistivity", "method": {"name": "Harmonic phonons and their coupling to the electrons by linear response in r²SCAN, without spin–orbit coupling, and then the Boltzmann equation, whose result our own script scales to the converged plasma energy", "program": "dft", "known_error": "In our tests it gave 0.35 to 1.6 times the measured resistivities of 37 compounds, and typically 0.85 times."}, "notes": ["The mesh of phonons stands for a supercell 14 Å wide. The electrons' smearing of 0.4 eV, with which the phonons were calculated, can hide a weak charge-density wave. For the sums over the Fermi surface, the phonons and their coupling were interpolated onto a much denser mesh.", "The resistivity that is given without an axis is the inverse of the conductivity's mean over directions, the mean free path is a mean too, and the plasma energy a root mean square.", "In our tests on 20 superconductors, λ in r²SCAN was typically 1.5 times the value inferred from experiment."], "caution": "Some of these results are doubtful; see the notes after them.", "values": {"resistivity_300K_microohm_cm": 48, "resistivity_by_axis_300K_microohm_cm": {"a": 98, "c": 24}, "resistivity_rise_300K_percent_per_K": 0.38, "resistivity_77K_microohm_cm": 6.4, "resistivity_of_8nm_wire_along_best_of_three_axes_300K_microohm_cm": 33, "current_weighted_mean_free_path_300K_nm": 4.9, "drude_lifetime_300K_fs": 11, "electronic_thermal_conductivity_by_wiedemann_franz_300K_W_per_m_K": 15, "plasma_energy_eV": 3.1, "plasma_energy_by_axis_eV": {"a": 2.1, "c": 4.5}, "root_mean_square_fermi_speed_1e6_m_per_s": 0.35, "states_of_both_spins_at_fermi_level_per_eV_per_atom": 0.41, "electron_phonon_coupling_lambda": 0.45, "transport_electron_phonon_coupling": 0.45, "phonon_energy_below_which_half_of_the_transport_coupling_lies_meV": 20, "phonon_energy_below_which_half_of_the_resistivity_at_77K_lies_meV": 14}, "structure": {"cell": {"a": 6.89, "c": 3.648}, "sites": [["Sc", "1a", 0, 0, 0], ["Ru", "3j", 0.5359, 0.4641, 0], ["Ru", "3k", 0.1968, 0.8032, 0.5], ["P", "1c", "1/3", "2/3", 0], ["P", "3k", 0.8141, 0.1859, 0.5]], "relaxed_in": "r²SCAN", "starting_structure": "a calculated one from the Materials Project"}, "ground_state": {"method": "r²SCAN", "program": "dft", "energy_above_hull_meV_per_atom": 0, "magnetic_order": "none"}, "notes_on_the_results": {"notes": ["The density of states is averaged over much less than 0.1 eV, and a mean over that range differs from it.", "In μΩ cm, the resistivity is 1207 times the transport coupling, λ_tr, over the square of the plasma energy in eV, times 0.93 for how fully 300 K excites the phonons, and times 0.89 for the rest: the current favours the states that scatter least, and the bands change within kT of the Fermi level. The rise with temperature and the value at 77 K are by Ziman's formula, which at 77 K lay 10 to 80% above the full Boltzmann equation in our tests.", "The wire is a square one along c, the best of three directions at right angles, whose walls scatter every electron diffusely. Wires in other directions may differ: in our two tests on cubic metals, they gave up to 7% more in NiAl, and about twice as much in ReO₃.", "The mean free path isn't scaled to the converged plasma energy, and its convergence with the mesh for the Fermi surface wasn't checked. With an eighth of the points on the mesh for the Fermi surface, the resistivity comes out 3% lower, and changes by up to 4% along single directions, and the wire's differs by 3%. The full mesh's density of states is within 3% of the converged one. The phonons' own mesh wasn't refined."]}, "run_times": {"this_property": ["r²SCAN single point, 2 runs (11 atoms): 6 s (112 k-points) and 22 s (686 k-points) on 4 vCPUs (AMD EPYC).", "r²SCAN relaxation (11 atoms, 360 k-points, 3 steps): 7 s on 16 vCPUs (AMD EPYC).", "r²SCAN DFPT electron–phonon coupling with its ground state, Boltzmann resistivity and Eliashberg equations (11 atoms, 128 k-points, 16-point q-mesh, 3,456-point fine k- and q-mesh): 8.4 min on 60 vCPUs (Intel Xeon).", "Together these used 8.5 vCPU-hours."]}}